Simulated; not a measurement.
{"formula": "Cs4La3BiS8", "space_group": "R-3m", "property": "Bader charges", "method": {"name": "r²SCAN+rVV10, with Bader's analysis of the density", "program": "our DFT code", "known_error": "In our tests on over 100 crystals, our DFT code's and VASP's mean charges of an element differed by 0.01 e in the median, and by about 0.3 e at most, in perchlorates, where our DFT code's match a calculation with all the electrons."}, "notes": ["Sites are numbered by element in the order of the structure's list, and are given only where an element's atoms differ by 0.05 e or more.", "A Bader charge is not an oxidation state: in a salt it's usually smaller, and in an alloy it also counts how the atoms share the space.", "Our own script averages the atoms' charges, and gives any maximum of the density on a bond between two like atoms of a non-metal or metalloid to those atoms.", "The values leave out spin–orbit coupling.", "The remaining notes are on the crystal's structure and ground state.", "Without spin–orbit coupling, the gap in r²SCAN+rVV10 of a compound of Pb, Bi or Po can be far wider than the real one, as it is in PbTe and Bi₂Te₃.", "With spin–orbit coupling a gap in r²SCAN+rVV10 is usually too narrow, so it needn't be nearer the real one than the gap without."], "values": {"mean_charges_e": {"Cs": 0.79, "La": 1.92, "Bi": 1.38, "S": -1.29}, "charges_of_unlike_sites_e": {"S1": -1.35, "S2": -1.27}, "mean_basin_volumes_Å3": {"Cs": 37.3, "La": 21.6, "Bi": 23.1, "S": 33.9}}, "structure": {"cell": {"a": 8.545, "c": 24.095}, "sites": [["Cs", "3a", 0, 0, 0], ["Cs", "9e", 0.5, 0, 0], ["La", "9d", 0.5, 0, 0.5], ["Bi", "3b", 0, 0, 0.5], ["S", "6c", 0, 0, 0.23], ["S", "18h", 0.1647, 0.8353, 0.5633]], "relaxed_in": "r²SCAN+rVV10", "starting_structure": "a calculated one from the Alexandria database"}, "ground_state": {"method": "r²SCAN+rVV10", "program": "our DFT code", "energy_above_hull_meV_per_atom": 2, "magnetic_order": "none"}, "run_times": {"this_property": ["Our DFT code, r²SCAN+rVV10 single point with Bader charges (16 atoms, 108 k-points): 13 s on 16 vCPUs (Intel Xeon)."]}}